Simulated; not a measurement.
{"formula": "Y2FeIr2", "space_group": "Immm", "property": "magnetic moments under pressure", "method": {"name": "r²SCAN, from cells of slightly less and more volume with the shape and atoms relaxed, at 0 K", "program": "dft", "known_error": "In our tests of r²SCAN on three strongly magnetic metals, the net moment's fall with pressure was within 12% of the measured one in two of them, but three times too small in YFe₂, and in 29 crystals whose d ln m/d ln V was 1 or more, another meta-GGA found no magnetic order in half, and typically differed by a factor of two in the rest."}, "notes": ["The values leave out spin–orbit coupling.", "The remaining notes are on the crystal's structure and ground state.", "r²SCAN puts the magnetic metals Cr, Fe and Co too low in energy beside many of their compounds, so one that has been made can seem unstable, most of all where that element is among its competing phases.", "r²SCAN can give a metal moments that are too large, or that the real one lacks, and can choose the wrong order."], "caution": "The crystal's structure or ground state is in some doubt; see the notes after the results.", "values": {"log_moment_slope_with_log_volume": 0.51, "hydrostatic_bulk_modulus_GPa": 133}, "structure": {"cell": {"a": 4.06, "b": 5.721, "c": 8.515}, "sites": [["Y", "4i", 0, 0, 0.296], ["Fe", "2b", 0, 0.5, 0.5], ["Ir", "4g", 0, 0.2646, 0]], "relaxed_in": "r²SCAN", "starting_structure": "a calculated one from the Alexandria database"}, "ground_state": {"method": "r²SCAN", "program": "dft", "energy_above_hull_meV_per_atom": 2, "magnetic_order": "antiferromagnetic"}, "notes_on_the_results": {"notes": ["With 2% less and more volume (steps of 0.02 in ln V), and the shape and atoms relaxed, in the same magnetic order, the pressure changes by +2.78 and −2.56 GPa, which is a bulk modulus of 133 GPa. Each 1% of volume changes a by 0.30%, b by 0.29% and c by 0.41%.", "The integral of the spin density's size, which is 0.85 μB per atom, changes by −1.04% when squeezed and by +0.98% when stretched, so d ln m/d ln V is 0.51.", "The remaining notes are on the crystal's structure and ground state.", "In its magnetic order, a distortion strains the crystal by up to 0.2%, which is averaged out in the structure that is given."]}, "run_times": {"this_property": ["r²SCAN relaxation in a fixed cell, 7 runs (10 atoms, 540 k-points, spin-polarised): from 18 s (1 step) to 46 s (4 steps) on 16 vCPUs, summing to 4.0 min."]}}